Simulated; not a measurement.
{"formula": "NaTb(SO4)2·H2O", "space_group": "P3_121", "property": "piezoelectric response", "method": {"name": "r²SCAN, from the Berry phases and stresses of strained cells, the Born charges and the vibrations at Γ, at 0 K", "program": "our DFT code", "known_error": "In our tests of r²SCAN on three crystals like wurtzite, d₃₃ was 2 to 20% from the measured one, and a soft crystal's coefficients, or those whose electrons' and atoms' parts largely cancel, can be much further off; none of those tests used our PAW files with 4f in the core."}, "notes": ["The remaining notes are on the crystal's structure and ground state.", "Tb is calculated as trivalent, with its 4f electrons held in the core, so their moment and levels are left out. Its PAW file is pslibrary's, regenerated with an added f projector that was set by agreement with VASP.", "Tb's filled 4f level can really lie above the anions' bands, and narrow the gap greatly.", "The gap in r²SCAN is usually too narrow, unless a real 4f level lies inside it."], "caution": "Some of these results are doubtful; see the notes after them.", "structure": {"cell": {"a": 6.848, "c": 12.687}, "sites": [["Na", "3a", 0.4733, 0, "1/3"], ["Tb", "3b", 0.4369, 0, "5/6"], ["H", "6c", 0.0425, 0.9506, 0.5432], ["S", "6c", 0.014, 0.4567, 0.4074], ["O", "3b", 0.0878, 0, "5/6"], ["O", "6c", 0.126, 0.3846, 0.9947], ["O", "6c", 0.1274, 0.6209, 0.8503], ["O", "6c", 0.1332, 0.6485, 0.3339], ["O", "6c", 0.1725, 0.414, 0.4682]], "relaxed_in": "r²SCAN", "starting_structure": "a calculated one from the Materials Project"}, "values": {"largest_longitudinal_e_C_per_m2": null, "largest_longitudinal_d_pC_per_N": null, "largest_shear_d_pC_per_N": null, "size_of_hydrostatic_d_pC_per_N": null, "largest_longitudinal_g_mV_m_per_N": null, "largest_thickness_coupling_k2_percent": null, "largest_shear_thickness_coupling_k2_percent": null, "largest_clamped_film_e31f_C_per_m2": null, "largest_harvesting_figure_GPa": null, "e_C_per_m2": null, "d_pC_per_N": null}, "ground_state": {"method": "r²SCAN", "program": "our DFT code", "energy_above_hull_meV_per_atom": 0, "magnetic_order_without_4f_moments": "none"}, "notes_on_the_results": {"notes": ["No reliable coefficients were found. A vibration at Γ is imaginary, at 143i cm⁻¹, so in r²SCAN the crystal would distort, unless zero-point motion or heat holds it. The response to a strain is given only at a minimum. That vibration's kinetic energy is 49% O and 48% H. Moving the atoms along the vibration at 143i cm⁻¹ would lower the space group to P3_1."]}, "run_times": {"this_property": ["Our DFT code, r²SCAN DFPT Γ-point phonons, permittivity and Born charges with their ground state (45 atoms, 36 k-points): 28 min on 16 vCPUs (AMD EPYC)."]}}